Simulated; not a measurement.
{"formula": "HfVSe4", "space_group": "C2/m", "property": "relaxed structure and formation energy", "method": {"name": "r²SCAN+rVV10", "program": "dft", "known_error": "On layered crystals in our tests, it missed measured formation enthalpies by 0.08 eV per atom and volumes by 1.9% on average. Its competing phases and elements may have used any of our builds. Put on one zero, their energies agreed within 0.13 meV per atom in nine of ten, but about one magnetic run in fifty ended in another state."}, "notes": ["A learned potential took the relaxation's first steps, and DFT finished it. No distortion of lower symmetry was looked for, except any that an order of spins or orbitals brings, so the crystal may be unstable against one.", "The values with spin–orbit coupling rest on a further run, with no atom moved and the spins started along c. All the others leave it out.", "The hull is built from a list of measured and predicted phases of these elements, in the same method. Most of those were relaxed by a learned potential and then loosely by DFT, which in a few left the potential's cell as it was.", "In our tests the cohesive energies of 22 transition metals missed by 0.4 eV per atom on average, and a compound carries its elements' errors in proportion.", "The states at the Fermi level are averaged over about 0.1 eV.", "A label such as Se1 counts that element's sites, in the structure's order.", "The formation energy is relative to hcp Hf, bcc V and trigonal Se.", "Our list of phases has no other structure of this formula, so none was compared.", "Without a U, r²SCAN+rVV10 can turn an insulating sulfide or selenide with moments into a metal, as r²SCAN did GaV₄S₈ in our tests, though most such metals had no gap in HSE06 either.", "r²SCAN+rVV10 can give a metal moments that are too large, or that the real one lacks, and can choose the wrong order."], "caution": "Some of these results are doubtful; see the notes after them.", "structure": {"cell": {"a": 12.796, "b": 3.582, "c": 6.217, "beta": 98.8}, "sites": [["Hf", "2a", 0, 0, 0], ["V", "2d", 0, 0.5, 0.5], ["Se", "4i", 0.1204, 0, 0.3857], ["Se", "4i", 0.3743, 0, 0.1366]], "relaxed_in": "r²SCAN+rVV10", "before_relaxation": {"source": "a calculated one from the Alexandria database", "space_group": "C2/m", "cell": {"a": 13.998, "b": 3.583, "c": 6.227, "beta": 96.89}, "sites": [["Hf", "2a", 0, 0, 0], ["V", "2d", 0, 0.5, 0.5], ["Se", "4i", 0.111, 0, 0.3781], ["Se", "4i", 0.3841, 0, 0.1467]]}}, "values": {"formation_energy_eV_per_atom": -1.143, "energy_above_hull_meV_per_atom": 61, "cohesive_energy_eV_per_atom": 4.88, "band_gap_eV": 0.0, "states_at_fermi_level_per_eV_per_atom": 0.25, "unenhanced_sommerfeld_coefficient_mJ_per_K2_per_mol_of_atoms": 0.58, "density_g_per_cm3": 6.43, "volume_Å3_per_atom": 23.46, "magnetic_order": "ferromagnetic", "kind_of_order_is_decided_in_this_method": false, "net_moment_μB_per_formula_unit": 1.15, "formation_energy_with_spin_orbit_eV_per_atom": -1.144, "band_gap_with_spin_orbit_eV": 0.0, "states_at_fermi_level_with_spin_orbit_per_eV_per_atom": 0.25, "dimensions_of_bonding": 2, "is_polar": false, "nearest_neighbours_Å": {"V–Se": 2.53, "Hf–Se": 2.63}, "neighbours": {"Hf": "6 Se (4 at 2.63 and 2 at 2.64 Å) [HfSe₆ octahedron, angles 86 to 94°]", "V": "6 Se (4 at 2.53 and 2 at 2.56 Å) [VSe₆ octahedron, angles 85 to 95°]", "Se1": "2 V at 2.53 Å and 1 Hf at 2.64 Å", "Se2": "1 V at 2.56 Å and 2 Hf at 2.63 Å"}, "shortest_distances_of_other_pairs_Å": {"Hf–Hf": 3.58, "V–V": 3.58, "Hf–V": 3.59}, "lowest_mixture_of_other_formulas": [{"formula": "V5Se8", "space_group": "C2/m", "share_of_atoms": 0.433, "formation_energy_eV_per_atom": -0.987, "structure_is_from": "the Materials Project"}, {"formula": "HfSe2", "space_group": "P-3m1", "share_of_atoms": 0.3, "formation_energy_eV_per_atom": -1.545, "structure_is_from": "the Materials Project"}, {"formula": "HfSe3", "space_group": "P2_1/m", "share_of_atoms": 0.267, "formation_energy_eV_per_atom": -1.173, "structure_is_from": "the Materials Project"}], "energy_above_that_mixture_meV_per_atom": 61}, "notes_on_the_results": {"notes": ["Through its 6 Se, Hf shares edges with 2 Hf and 4 V. Through its 6 Se, V shares edges with 4 Hf and 2 V.", "The strongest bonds, judged by their lengths, form layers, and the shortest contact between those is Se–Se at 3.81 Å.", "The magnetic order is undecided, since the lowest states are too close to rank with confidence.", "Its electrons could fill whole bands, but these overlap the next by at least 0.88 eV."]}, "run_times": {"relaxation_and_ground_state": ["The learned potential PET-OMat, first guess at the structure, which DFT may not use (6 atoms): 12 s on 4 vCPUs (AMD EPYC).", "r²SCAN+rVV10 single point, 2 runs (6 atoms): 15 s (80 k-points, spin-polarised) and 20 s (360 k-points, light settings) on 4 vCPUs (Intel Xeon).", "r²SCAN+rVV10 single point, 15 runs (spin-polarised, light settings): from 10 s (6 atoms, 360 k-points) to 2.9 min (24 atoms, 96 k-points) on 16 vCPUs, summing to 9.2 min.", "r²SCAN+rVV10 relaxation, 4 runs (spin-polarised): from 17 s (6 atoms, 270 k-points, 2 steps) to 52 s (12 atoms, 320 k-points, 3 steps) on 16 vCPUs (Intel Xeon), summing to 2.5 min.", "r²SCAN+rVV10 single point with band energies (6 atoms, 640 k-points, bands at 414 k-points, spin-polarised): 25 s on 16 vCPUs (Intel Xeon).", "r²SCAN+rVV10 single point with density of states (6 atoms, 128 k-points, 1,024-point k-mesh for the density of states, spin-polarised): 19 s on 16 vCPUs (Intel Xeon).", "r²SCAN+rVV10+SOC single point with density of states (6 atoms, 128 k-points, 1,024-point k-mesh for the density of states): 59 s on 16 vCPUs (Intel Xeon).", "Together these used 3.6 vCPU-hours."]}}